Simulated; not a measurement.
{"formula": "K2MgZn2Se4", "space_group": "C2/m", "property": "phonon spectrum", "method": {"name": "harmonic phonons by finite displacements in r²SCAN+rVV10", "program": "The DFT code for the forces and phonopy 4.13 for the interpolation, with our own scripts for the force constants and sums", "known_error": "In our tests of r²SCAN on insulators without moments, the highest optical frequency at Γ, without any longitudinal shift, was typically 1.3% from the measured one (91 crystals) and the entropy at 298 K 1.2% (62), with nine in ten within about 6 and 4%, but one soft polar mode was 30% too low."}, "notes": ["The force constants are from frozen waves at 6 distinct wavevectors, on a superlattice that is at least 7 Å across.", "The LO–TO splitting is from Born charges and ε∞ found by perturbation theory with r²SCAN.", "The optical frequencies at Γ are without the shift of the longitudinal modes.", "On a superlattice under 10 Å across the displacements may be off by 5% or more, since it has few of the long waves on which they rest.", "The sums over the modes are given whether or not the crystal survives to each temperature, and leave out anharmonicity and thermal expansion.", "An instability between the calculated wavevectors could be missed, as could a weak one to a uniform strain.", "The Debye temperature is that of a Debye spectrum with the same mean frequency, and can lie far from the usual one, which rests on the sound waves.", "The dispersion's lines are in the reciprocal axes of the conventional cell, and run from Γ up to the wave that doubles the primitive cell. A point with * is interpolated, which is least sure for the lowest branches, and can make a real mode imaginary. At ζ = 0 the longitudinal modes have their shift for that direction. On a superlattice under 10 Å across, a low mode with * can be off by half or more, as one was in our test of HfVGe.", "Wavevectors q are in the reciprocal axes of the conventional cell.", "The remaining notes are on the crystal's structure and ground state.", "The gap in r²SCAN+rVV10 is typically 20 to 30% too narrow, by our tests."], "structure": {"cell": {"a": 15.407, "b": 3.964, "c": 7.649, "beta": 108.75}, "sites": [["K", "4i", 0.1236, 0, 0.5439], ["Mg", "2a", 0, 0, 0], ["Zn", "4i", 0.3283, 0, 0.019], ["Se", "4i", 0.2082, 0, 0.1869], ["Se", "4i", 0.4816, 0, 0.2268]], "relaxed_in": "r²SCAN+rVV10", "starting_structure": "a calculated one from the Alexandria database"}, "values": {"has_imaginary_modes": false, "highest_frequency_cm-1": 301, "optical_frequencies_at_gamma_cm-1": [52, 69, 73, 74, 89, 90, 95, 97, 102, 103, 107, 124, 129, 144, 156, 162, 174, 182, 184, 200, 222, 228, 244, 283], "highest_longitudinal_frequency_at_gamma_cm-1": 299, "frequencies_at_zone_boundary_cm-1": {"q = (0, 0, 1/2)": [32, 33, 48, 67, 70, 70, 76, 76, 81, 89, 92, 106, 112, 118, 131, 131, 133, 161, 162, 174, 184, 191, 200, 222, 234, 242, 301], "q = (1, 0, 1/2)": [38, 41, 53, 55, 63, 66, 77, 84, 90, 91, 107, 113, 117, 122, 130, 139, 140, 146, 168, 174, 180, 184, 209, 222, 231, 242, 297], "q = (1, 0, 0)": [47, 47, 47, 48, 64, 75, 77, 89, 89, 93, 106, 106, 111, 114, 119, 141, 146, 146, 174, 177, 181, 184, 200, 222, 241, 255, 281], "q = (1/2, 1/2, 0)": [51, 71, 73, 74, 88, 94, 96, 101, 102, 106, 109, 115, 116, 125, 132, 137, 141, 150, 158, 188, 188, 200, 209, 217, 221, 230, 282], "q = (1/2, 1/2, 1/2)": [55, 65, 70, 77, 86, 86, 93, 101, 105, 112, 114, 121, 128, 132, 133, 134, 137, 145, 156, 187, 189, 200, 207, 217, 222, 232, 271]}, "dispersion_cm-1": {"(ζ, 0, 0)": {"ζ = 0": [0, 0, 0, 69, 71, 73, 74, 89, 90, 95, 99, 103, 107, 124, 129, 143, 144, 162, 162, 174, 182, 184, 208, 222, 244, 255, 284], "ζ = 1/2*": [25, 25, 38, 63, 64, 73, 83, 86, 91, 93, 100, 105, 110, 121, 128, 138, 142, 155, 171, 174, 182, 184, 205, 222, 243, 255, 282], "ζ = 1": [47, 47, 47, 48, 64, 75, 77, 89, 89, 93, 106, 106, 111, 114, 119, 141, 146, 146, 174, 177, 181, 184, 200, 222, 241, 255, 281]}, "(0, ζ, 0)": {"ζ = 0": [0, 0, 0, 52, 69, 73, 74, 89, 90, 95, 97, 102, 107, 108, 124, 129, 144, 156, 162, 182, 184, 193, 200, 228, 244, 268, 283], "ζ = 1/2*": [50, 68, 72, 75, 91, 94, 99, 101, 104, 105, 110, 115, 118, 119, 132, 135, 145, 149, 158, 188, 188, 200, 211, 218, 218, 230, 282], "ζ = 1": [47, 47, 47, 48, 64, 75, 77, 89, 89, 93, 106, 106, 111, 114, 119, 141, 146, 146, 174, 177, 181, 184, 200, 222, 241, 255, 281]}, "(0, 0, ζ)": {"ζ = 0": [0, 0, 0, 53, 69, 73, 74, 89, 90, 95, 97, 102, 103, 107, 124, 144, 156, 162, 164, 174, 182, 184, 200, 222, 230, 244, 298], "ζ = 1/4*": [21, 22, 39, 54, 70, 71, 77, 82, 86, 92, 92, 104, 109, 114, 126, 138, 147, 159, 164, 174, 184, 188, 200, 222, 232, 243, 299], "ζ = 1/2": [32, 33, 48, 67, 70, 70, 76, 76, 81, 89, 92, 106, 112, 118, 131, 131, 133, 161, 162, 174, 184, 191, 200, 222, 234, 242, 301]}}, "density_of_states": {"bin_width_cm-1": 20, "percent_of_modes": [0, 3, 6, 11, 13, 15, 14, 8, 3, 7, 8, 5, 3, 3, 1, 0]}, "mean_frequency_cm-1": 136, "mean_frequency_by_element_cm-1": {"K": 111, "Mg": 189, "Zn": 141, "Se": 132}, "debye_temperature_of_the_mean_frequency_K": 261, "widest_gap_cm-1": 0, "zero_point_energy_meV_per_atom": 25.3, "vibrational_free_energy_meV_per_atom": {"50 K": 24, "100 K": 19, "200 K": -5, "298 K": -40, "600 K": -191, "1000 K": -451}, "vibrational_entropy_J_per_K_mol_atoms": {"50 K": 5.4, "100 K": 15.1, "200 K": 29.5, "298 K": 38.9, "600 K": 55.9, "1000 K": 68.6}, "isochoric_heat_capacity_J_per_K_mol_atoms": {"50 K": 9.9, "100 K": 18.1, "200 K": 22.8, "298 K": 23.9, "600 K": 24.7, "1000 K": 24.8}, "isochoric_specific_heat_at_298_K_J_per_g_K": 0.392, "mean_on_site_force_constant_N_per_m": {"K": 30, "Mg": 60, "Zn": 96, "Se": 97}, "rms_displacement_along_one_axis_at_298_K_Å": {"K": 0.142, "Mg": 0.161, "Zn": 0.127, "Se": 0.113}, "rms_displacement_along_one_axis_at_0_K_Å": {"K": 0.065, "Mg": 0.071, "Zn": 0.05, "Se": 0.046}, "rms_displacement_by_axis_at_298_K_Å": {"K": {"a": 0.143, "b": 0.143, "c": 0.144}, "Mg": {"a": 0.211, "b": 0.106, "c": 0.121}, "Zn": {"a": 0.121, "b": 0.118, "c": 0.145}, "Se": {"a": 0.117, "b": 0.107, "c": 0.112}}}, "ground_state": {"method": "r²SCAN+rVV10", "program": "dft", "energy_above_hull_meV_per_atom": 0, "magnetic_order": "none"}, "notes_on_the_results": {"notes": ["The zone's boundary is listed only where a wave doubles the cell. The softest mode there has 58% of its kinetic energy on Se and 34% on Zn, and moves the atoms mostly along b.", "The spectrum has no gap wider than 6 cm⁻¹."]}, "run_times": {"this_property": ["r²SCAN+rVV10 single point, 81 runs: from 10 s (9 atoms, 112 k-points) to 51 s (18 atoms, 56 k-points) on 16 vCPUs (Intel Xeon), summing to 31 min.", "r²SCAN DFPT permittivity and Born charges with their ground state (9 atoms, 80 k-points, further k-points of its own for the field's response): 42 s on 16 vCPUs (Intel Xeon).", "phonopy, phonon spectrum and thermal properties from given force constants (9 atoms): 3 s on 4 vCPUs (AMD EPYC).", "phonopy, phonon density of states from given force constants (9 atoms): 3 s on 4 vCPUs (AMD EPYC).", "phonopy, phonon dispersion from given force constants (9 atoms): 2 s on 4 vCPUs (AMD EPYC).", "Together these used 8.5 vCPU-hours."]}}